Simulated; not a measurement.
{"formula": "TlBCl4", "space_group": "P-42_1c", "property": "relaxed structure and formation energy", "method": {"name": "r²SCAN+rVV10", "program": "our DFT code"}, "notes": ["A learned potential took the relaxation's first steps, and DFT finished it. No distortion of lower symmetry was looked for, except any that an order of spins or orbitals brings, so the crystal may be unstable against one.", "The values with spin–orbit coupling rest on a further run, with no atom moved. All the others leave it out. In our tests on six compounds, our DFT code and VASP differed by 0.01 eV per atom on average in the coupling's effect on the formation energy.", "The hull is built from a list of measured and predicted phases of these elements, in the same method. Most of those were relaxed by a learned potential and then loosely by DFT, which in a few left the potential's cell as it was.", "Without spin–orbit coupling, which lowers free atoms of Tl, Pb, Bi and Po, the cohesive energy is too high.", "The formation energy is relative to hcp Tl, α-rhombohedral B and Cl₂ molecules.", "Without spin–orbit coupling, the gap in r²SCAN+rVV10 of a halide of Tl or Pb is typically about 10% too narrow.", "With spin–orbit coupling a gap in r²SCAN+rVV10 is usually too narrow, so it needn't be nearer the real one than the gap without."], "values": {"formation_energy_eV_per_atom": -1.209, "energy_above_hull_meV_per_atom": 11, "cohesive_energy_eV_per_atom": 3.53, "band_gap_eV": 5.05, "gap_is_direct": true, "least_direct_gap_eV": 5.05, "density_g_per_cm3": 3.78, "volume_Å3_per_atom": 26.15, "magnetic_order": "none", "formation_energy_with_spin_orbit_eV_per_atom": -1.177, "band_gap_with_spin_orbit_eV": 4.55, "least_direct_gap_with_spin_orbit_eV": 4.62, "dimensions_of_bonding": 3, "is_polar": false, "nearest_neighbours_Å": {"B–Cl": 1.86, "Tl–Cl": 3.3}, "neighbours": {"Tl": "8 Cl at 3.30 Å [distorted TlCl₈ triangular dodecahedron]", "B": "4 Cl at 1.86 Å", "Cl": "1 B at 1.86 Å and 2 Tl at 3.30 Å"}, "lowest_mixture_of_other_formulas": [{"formula": "BCl3", "space_group": "P6_3/m", "share_of_atoms": 0.667, "formation_energy_eV_per_atom": -1.172, "structure_is_from": "the Materials Project"}, {"formula": "TlCl", "space_group": "Pm-3m", "share_of_atoms": 0.333, "formation_energy_eV_per_atom": -1.214, "structure_is_from": "the Materials Project"}], "energy_above_that_mixture_meV_per_atom": -23}, "structure": {"cell": {"a": 6.261, "c": 8.007}, "sites": [["Tl", "2a", 0, 0, 0], ["B", "2b", 0, 0, 0.5], ["Cl", "8e", 0.081, 0.2287, 0.366]], "relaxed_in": "r²SCAN+rVV10", "before_relaxation": {"source": "a calculated one, made by putting other elements into a structure from the Materials Project or the Crystallography Open Database and relaxing it with the learned potential PET-OMat", "space_group": "P-42_1c", "cell": {"a": 6.56, "c": 8.359}, "sites": [["Tl", "2a", 0, 0, 0], ["B", "2b", 0, 0, 0.5], ["Cl", "8e", 0.0957, 0.2105, 0.3702]]}}, "notes_on_the_results": {"notes": ["Through its 8 Cl, Tl shares edges with 2 B, and corners with 8 Tl and 4 B. Through its 4 Cl, B shares edges with 2 Tl, and corners with 4 Tl.", "The crystal lies 11 meV per atom above another structure of this formula, one built by analogy with a form of TlAlBr₄, in space group P2/c. That structure has a formation energy of −1.220 eV per atom and 25.2 Å³ per atom, and is listed with 24 atoms in its primitive cell. On its own mesh of k-points, that structure's gap is 5.0 eV in r²SCAN+rVV10.", "No moments survive from a start with parallel spins.", "The band gap is direct, at a point near k = (0.45, 0, 0.5). Here k is in the reciprocal axes of the conventional cell."], "on_the_method": {"known_error": "On compounds with a large volume per atom in our tests, it missed measured formation enthalpies by 0.06 eV per atom and volumes by 1.7% on average. Its competing phases and elements may have used any of our builds. Put on one zero, their energies agreed within 0.13 meV per atom in nine of ten, but about one magnetic run in fifty ended in another state."}}, "run_times": {"relaxation_and_ground_state": ["Our DFT code, r²SCAN+rVV10 single point, 2 runs (12 atoms, 36 k-points): 14 s and 19 s (spin-polarised) on 4 vCPUs (Intel Xeon).", "Our DFT code, r²SCAN+rVV10 relaxation (12 atoms, 36 k-points, 6 steps): 24 s on 4 vCPUs (Intel Xeon).", "Our DFT code, r²SCAN+rVV10 relaxation (12 atoms, 150 k-points, 2 steps): 9 s on 16 vCPUs (Intel Xeon).", "Our DFT code, r²SCAN+rVV10 single point with band energies, 2 runs (12 atoms, 36 k-points): 11 s (bands at 66 k-points) and 21 s (bands at 48 k-points) on 16 vCPUs (Intel Xeon).", "Our DFT code, r²SCAN+rVV10 single point with band energies, 2 runs (12 atoms, 36 k-points): 22 s (bands at 28 k-points) and 22 s (bands at 18 k-points) on 4 vCPUs (Intel Xeon).", "Our DFT code, r²SCAN+rVV10+SOC single point with band energies, 2 runs (12 atoms, 36 k-points): 12 s (with a search for the band edges over many further k-points) and 14 s (bands at 15 k-points) on 16 vCPUs (Intel Xeon).", "Together these used 25 vCPU-minutes."]}}